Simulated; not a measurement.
{"formula": "Mg2[B2O4(OH)](OH)", "space_group": "P2_1/c", "property": "effective masses", "method": {"name": "r²SCAN without spin–orbit coupling or phonons, as the bare bands' conductivity masses, averaged over each edge's carriers at 300 K", "program": "The DFT code and BoltzTraP2 26.3.1", "known_error": "We have no test on bands as narrow as its holes', whose masses depend strongly on the functional, and whose real carriers often hop as small polarons, while in our tests the electrons' masses of 12 semiconductors were 8% off HSE06's."}, "notes": ["A carrier's mass is the harmonic mean over directions.", "The distance to the next band is the least at one k-point, among the states within 0.1 eV of the edge.", "Values are capped at 50 mₑ. A heavier mass is only rough, and the interpolation's noise can make it far too light.", "Coordinates of k are in the reciprocal axes of the conventional cell.", "The remaining notes are on the crystal's structure and ground state.", "The gap in r²SCAN is typically 20 to 30% too narrow, by our tests."], "structure": {"cell": {"a": 3.12, "b": 10.386, "c": 12.582, "beta": 95.99}, "sites": [["Mg", "4e", 0.2089, 0.0788, 0.4125], ["Mg", "4e", 0.2632, 0.6371, 0.4953], ["H", "4e", 0.186, 0.118, 0.1951], ["H", "4e", 0.358, 0.7421, 0.1616], ["B", "4e", 0.1241, 0.0485, 0.8066], ["B", "4e", 0.2613, 0.1685, 0.6379], ["O", "4e", 0.1044, 0.0502, 0.2475], ["O", "4e", 0.218, 0.0439, 0.9142], ["O", "4e", 0.2247, 0.1551, 0.748], ["O", "4e", 0.2761, 0.2082, 0.1007], ["O", "4e", 0.2804, 0.0621, 0.5763], ["O", "4e", 0.2936, 0.7054, 0.0912]], "relaxed_in": "r²SCAN", "starting_structure": "a measured one from the Crystallography Open Database"}, "values": {"electron_mass_mₑ": 0.49, "electron_masses_by_direction_mₑ": {"normal to the bc plane": 0.39, "along c": 0.55, "along b": 0.55}, "electron_density_of_states_mass_mₑ": 0.49, "effective_density_of_conduction_states_at_300_K_per_cm3": 8.5e+18, "conduction_bottom_at": "Γ", "distance_to_the_next_conduction_band_eV": 0.79, "hole_mass_mₑ": 15, "hole_masses_by_direction_mₑ": {"along b": 6.8, "along a": 24, "normal to the ab plane": "over 50"}, "hole_density_of_states_mass_mₑ": 16, "effective_density_of_valence_states_at_300_K_per_cm3": 1.6e+21, "valence_top_at": "zone-boundary point k = (0, 0, 0.5)", "distance_to_the_next_valence_band_eV": 0.0}, "ground_state": {"method": "r²SCAN", "program": "dft", "energy_above_hull_meV_per_atom": 0, "magnetic_order": "none"}, "notes_on_the_results": {"notes": ["The valence band comes within 0.02 eV of its top at Γ too.", "Holes, whose edge lies at the zone-boundary point k = (0, 0, 0.5): 6.76 mₑ along b, 24.5 along a and 100 normal to the ab plane, with a harmonic mean of 15.1. Their band comes within 0.02 eV of that edge at Γ, where the gap counts as direct. Their density-of-states mass, with all bands and valleys, is 16.1 mₑ. Two bands meet at the edge."]}, "run_times": {"this_property": ["r²SCAN single point with band energies, 7 runs (48 atoms, 28 k-points): from 10 s (bands at 1 k-point) to 50 s (bands at 172 k-points) on 16 vCPUs (AMD EPYC), summing to 3.3 min.", "BoltzTraP2, band interpolation and Boltzmann transport (48 atoms, 14 bands, 429 irreducible k-points): 26 s on 4 vCPUs (AMD EPYC).", "Together these used 55 vCPU-minutes."]}}